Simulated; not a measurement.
{"formula": "AuIn", "space_group": "P6_3/mmc", "property": "electric field gradients and quadrupole couplings", "method": {"name": "r²SCAN", "program": "dft", "known_error": "These runs use's own PAW data, which differ from the ground state's."}, "notes": ["The gradients are for atoms at rest. Vzz is the tensor's principal value of largest size. A coupling is the size of eQVzz/h, for the isotope's tabulated quadrupole moment Q (Stone, IAEA, INDC(NDS)-0833, 2021).", "Spin–orbit coupling is left out, which can move the gradients at and beside Au and In. In our tests it moved some heavy elements' by next to nothing, and Bi's in Bi₂Se₃ by over half."], "caution": "Some of these results are doubtful; see the notes after them.", "values": {"sites": {"Au": {"Vzz_1e21_V_per_m2": -20.7, "asymmetry": 0.0, "Vzz_axis": "along c (towards a neighbouring Au)", "isotope": "197Au", "quadrupole_coupling_size_MHz": 274, "highest_NQR_line_MHz": 137}, "In": {"Vzz_1e21_V_per_m2": 2.92, "asymmetry": 0.0, "isotope": "115In", "quadrupole_coupling_size_MHz": 54.5, "highest_NQR_line_MHz": 9.08}}}, "structure": {"cell": {"a": 4.28, "c": 5.634}, "sites": [["Au", "2a", 0, 0, 0], ["In", "2c", "1/3", "2/3", 0.25]], "relaxed_in": "r²SCAN", "starting_structure": "a calculated one, made by putting other elements into a structure from the Materials Project or the Crystallography Open Database and relaxing it with the learned potential PET-OMat"}, "ground_state": {"method": "r²SCAN", "program": "dft", "energy_above_hull_meV_per_atom": 0, "magnetic_order": "none"}, "notes_on_the_results": {"notes": ["By Löwdin's projections in the DFT code, Au's d orbitals hold 9.64 electrons, and dxy + dx²−y² − (dxz + dyz)/2 − dz² is +0.01, with z along the axis of Vzz. These counts move charge from anions to cations, so they compare only between sites with like neighbours, and to about 0.03 electron. A positive imbalance makes Vzz more positive, but uneven p orbitals, which aren't counted, often outweigh it.", "The gradient at Au is less sure than the known error says. Those of linear gold(I) were 11 to 38% too small, and those of square-planar gold(III) up to 1.9 mm/s off, most of all where the measured one is near zero.", "At In, a coarser mesh of k-points may change the gradient by up to a quarter, or by 0.04 × 10²¹ V/m² where it is small."]}, "run_times": {"this_property": ["r²SCAN single point with electric field gradients (4 atoms, 13,520 k-points): 58 s on 4 vCPUs (Intel Xeon).", "r²SCAN single point with electric field gradients on a coarser k-mesh as a check (4 atoms, 5,415 k-points): 38 s on 4 vCPUs (Intel Xeon).", "r²SCAN single point (4 atoms, 3,072 k-points): 44 s on 4 vCPUs (Intel Xeon).", "Together these used 9.3 vCPU-minutes."]}}